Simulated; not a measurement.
{"material": "amorphous SiO₂/largely crystalline HfO₂ with an oxide layer of 50% Ca and 50% Sr", "family": "dipole layers between amorphous silica and largely crystalline hafnia", "design": {"dopant": "Sr", "codopant": "Ca", "share": 50}, "added_cations_1e14_per_cm2": {"Ca": 3.63, "Sr": 3.63}, "method": "Learned potentials made this structure. NEP89 quenched the two films, and PET-MAD relaxed them, and then, with every mass set to 25 u, melted the middle of the stack at 5000 K, held it at 3200 K for 4.5 ps, cooled it to 1400 K in 9 ps and then to 100 K, and relaxed it. r²SCAN at 500 eV (PAW, Γ point, dipole correction) then relaxed it for up to 12 steps, towards 0.12 eV/Å. Atoms tagged 0 stayed where the potentials put them, and those tagged 2 moved as one body. The undoped stacks' and crystalline oxides' values were calculated beforehand in the DFT code, with the same PAW files. A threshold shift is the vacuum step of a blank, which is the same stack with a layer of HfO₂, less this stack's.", "check_against_measurements": "This method missed its check: for six elements, differences between mean shifts were 0.32 V off, where 0.25 was allowed and predicting no change gives 0.44. That supports a large change's direction, and not its size. The other quantities are unchecked. No measured shift was compared for Ca. Measured with Sr alone, in other stacks: the most negative of five caps of unknown dose (Kirsch et al., Applied Physics Letters, 2008), whose shifts were 0.25 to 0.6 V in size (Sivasubramani et al., VLSI Symposium 2007).", "limits": "There is no silicon channel, gate metal or fixed charge, and the layer was put at the interface by hand. The potentials have no explicit long-range electrostatics. PET-MAD's energies favour large dipoles more than r²SCAN's do, so it probably exaggerates differences between layers. The slab's free faces can set its gap. The melt's height is fixed by an assumed volume for each oxide, which the added thickness mostly repeats.", "note": "This is one small glass. Its step scatters from glass to glass by 0.6 to 1.2 V, depending on the layer, so only the mean of many is a prediction. A state's shares are as the DFT code divides it among the atoms, and another division would give other shares.", "zero_of_the_shifts": "The blank only adds HfO₂ to HfO₂, which should shift nothing, yet its vacuum step lies 0.26 ± 0.05 V from that of the stack with no layer, for an unknown cause. So the zero of these shifts is unsure by about that much, and those from the blank were mostly more negative than the measured ones.", "threshold_shift_of_all_cells_V": {"mean": -1.178, "standard_error": 0.075, "cells": 127, "mean_from_the_stack_with_no_layer": -0.917}, "r2SCAN": {"vacuum_step_hafnia_less_silica_eV": -0.155, "slab_gap_eV": 4.204, "highest_filled_state_shares": {"Si": 0.0, "O": 0.96, "Hf": 0.04, "Ca": 0.0, "Sr": 0.0}, "lowest_empty_state_shares": {"Si": 0.14, "O": 0.67, "Hf": 0.07, "Ca": 0.05, "Sr": 0.06}, "threshold_shift_V": -1.762, "largest_force_left_eV_per_angstrom": 0.112, "dopants": {"Ca": {"effective_coordination_number": 4.78, "oxygen_bond_angstrom": 2.353, "share_of_its_oxygens_on_Si": 0.44, "share_of_its_oxygens_on_Hf": 0.67}, "Sr": {"effective_coordination_number": 5.84, "oxygen_bond_angstrom": 2.559, "share_of_its_oxygens_on_Si": 0.44, "share_of_its_oxygens_on_Hf": 0.67}}, "Si_O_Si_bridges": 42, "oxygens_on_one_Si": 12, "O_O_bonds": 0}, "structure_from_the_learned_potentials": {"cell_angstrom": [10.5, 10.5, 29.0], "elements": "Si Si O O Si O Si O O O O O Si O O O Si O O O O Si O O Si O O O O O Si O O O O O O Si O O Si O O O Si O O O O O O Si O Si O O O Si O Si Si O Si Si Si Si Si O Si O Si O O O O Hf O Hf O O Hf O O Hf Hf Hf O Hf Hf O Hf O O O O O O O O Hf Hf O O O Hf Hf O Hf O O O O O Hf O O Hf Hf O O O Hf O O O O O Hf O O O Hf Hf O O O O Hf Hf Hf O O O O Ca O O O O Sr O O Ca Sr O Ca Sr O Ca Sr", "tags": "1110110010101001010011110011100110001110111001110010000001111010000001102221222211111211211112222121222122122211211222111121112111222122112121211111111111111111", "positions_angstrom": [[10.417, 7.598, 11.608], [0.546, 3.377, 11.916], [9.705, 7.4, 10.141], [8.092, 8.083, 7.86], [0.077, 2.447, 9.121], [9.538, 6.755, 12.696], [3.524, 4.917, 7.886], [3.116, 3.634, 6.942], [10.476, 9.17, 11.89], [4.098, 6.416, 5.394], [4.54, 3.533, 11.942], [0.769, 2.7, 5.965], [8.656, 0.668, 10.629], [2.774, 8.664, 6.364], [2.64, 6.227, 7.527], [7.659, 1.707, 9.85], [5.498, 5.743, 6.026], [0.054, 3.465, 10.362], [1.29, 6.825, 5.438], [4.812, 10.078, 5.958], [5.481, 9.544, 9.917], [4.365, 4.578, 10.747], [1.792, 4.379, 12.135], [3.517, 0.516, 10.972], [6.309, 0.128, 6.152], [5.06, 5.32, 7.533], [1.423, 6.976, 11.782], [3.812, 5.967, 11.494], [3.403, 4.428, 9.428], [6.863, 2.955, 7.596], [2.055, 2.389, 6.921], [5.112, 1.694, 9.299], [8.965, 0.965, 12.175], [10.346, 6.828, 7.779], [1.585, 2.335, 8.479], [8.13, 5.674, 8.874], [10.081, 0.95, 9.714], [5.756, 9.635, 13.978], [2.874, 8.321, 15.425], [6.619, 6.899, 5.97], [8.823, 5.31, 12.751], [9.828, 4.009, 12.822], [6.821, 7.33, 10.641], [3.594, 10.123, 8.393], [2.75, 7.057, 6.133], [7.939, 5.069, 11.419], [5.802, 4.962, 10.08], [5.992, 9.162, 12.402], [6.418, 1.572, 5.393], [9.166, 7.465, 5.538], [5.792, 8.18, 14.73], [3.431, 10.082, 6.787], [10.021, 4.987, 6.028], [7.791, 7.989, 6.253], [2.642, 0.963, 6.423], [6.151, 4.342, 5.419], [6.517, 0.387, 7.737], [2.444, 5.859, 12.42], [7.982, 9.69, 10.556], [4.414, 0.252, 9.69], [2.713, 9.839, 14.87], [9.66, 3.036, 7.948], [7.156, 5.778, 10.199], [9.029, 7.041, 8.7], [10.364, 6.546, 6.168], [6.956, 3.012, 5.962], [6.589, 1.735, 8.623], [8.534, 3.008, 5.566], [9.867, 3.431, 6.373], [1.016, 1.88, 12.247], [6.575, 8.933, 10.907], [7.341, 9.453, 5.7], [5.9, 7.444, 23.601], [8.292, 9.193, 21.594], [3.093, 0.443, 23.548], [3.64, 5.818, 19.353], [5.571, 2.194, 21.79], [9.709, 0.44, 22.079], [5.9, 0.444, 23.601], [3.043, 9.194, 21.591], [5.655, 9.274, 19.362], [9.944, 1.411, 14.986], [8.904, 8.938, 17.221], [8.664, 2.157, 19.369], [0.875, 1.96, 16.524], [7.044, 9.193, 23.178], [1.671, 5.585, 19.204], [3.872, 2.261, 18.949], [4.458, 7.443, 22.074], [1.864, 10.244, 13.531], [8.992, 9.11, 19.24], [5.164, 8.969, 17.491], [1.743, 10.421, 16.094], [5.571, 5.693, 21.789], [3.042, 2.194, 21.592], [0.651, 0.44, 23.604], [3.042, 5.696, 21.592], [5.761, 5.87, 16.011], [8.341, 3.944, 23.553], [7.599, 5.995, 19.584], [1.796, 5.69, 23.179], [5.9, 3.944, 23.603], [0.321, 9.192, 21.791], [10.008, 9.005, 14.802], [7.045, 5.692, 23.179], [1.796, 2.191, 23.179], [8.298, 5.457, 17.804], [7.045, 2.192, 23.179], [0.65, 3.941, 23.607], [3.091, 3.943, 23.547], [7.305, 10.451, 19.062], [0.64, 3.93, 17.055], [8.292, 2.194, 21.595], [0.38, 8.67, 16.66], [3.45, 6.272, 17.393], [3.092, 7.444, 23.55], [9.708, 7.441, 22.079], [4.459, 3.944, 22.075], [0.565, 9.1, 18.571], [9.479, 3.994, 19.827], [6.953, 2.785, 18.64], [10.494, 5.31, 18.308], [0.32, 5.691, 21.792], [4.407, 0.427, 19.819], [9.497, 7.175, 19.867], [4.385, 7.61, 19.973], [0.32, 2.192, 21.794], [4.546, 7.518, 16.337], [4.044, 3.915, 20.001], [2.109, 1.704, 18.351], [0.652, 7.441, 23.604], [1.797, 9.19, 23.178], [9.708, 3.941, 22.08], [0.186, 6.712, 16.783], [8.341, 7.444, 23.554], [8.341, 0.442, 23.552], [9.598, 1.718, 17.701], [6.237, 4.128, 17.221], [4.46, 0.445, 22.076], [10.33, 0.022, 13.633], [5.57, 9.194, 21.788], [9.754, 0.411, 20.037], [8.292, 5.695, 21.594], [6.851, 0.21, 14.372], [1.466, 0.008, 10.884], [7.14, 7.896, 19.396], [6.931, 2.987, 15.835], [4.418, 3.256, 17.345], [2.178, 2.62, 15.158], [7.598, 0.699, 16.637], [5.809, 5.471, 18.902], [7.848, 5.23, 13.995], [2.444, 4.728, 15.905], [7.872, 2.5, 13.806], [4.238, 10.331, 14.358], [1.712, 10.398, 19.828], [8.188, 6.951, 15.786], [2.958, 5.882, 13.934], [3.19, 1.984, 13.094], [5.48, 5.798, 13.525]]}, "structure_after_r2SCAN": {"cell_angstrom": [10.5, 10.5, 29.0], "elements": "Si Si O O Si O Si O O O O O Si O O O Si O O O O Si O O Si O O O O O Si O O O O O O Si O O Si O O O Si O O O O O O Si O Si O O O Si O Si Si O Si Si Si Si Si O Si O Si O O O O Hf O Hf O O Hf O O Hf Hf Hf O Hf Hf O Hf O O O O O O O O Hf Hf O O O Hf Hf O Hf O O O O O Hf O O Hf Hf O O O Hf O O O O O Hf O O O Hf Hf O O O O Hf Hf Hf O O O O Ca O O O O Sr O O Ca Sr O Ca Sr O Ca Sr", "tags": "1110110010101001010011110011100110001110111001110010000001111010000001102221222211111211211112222121222122122211211222111121112111222122112121211111111111111111", "positions_angstrom": [[10.439, 7.692, 11.558], [0.562, 3.486, 11.854], [9.704, 7.42, 10.119], [8.092, 8.083, 7.86], [0.083, 2.471, 9.121], [9.6, 6.832, 12.657], [3.524, 4.917, 7.886], [3.116, 3.634, 6.942], [10.435, 9.27, 11.778], [4.098, 6.416, 5.394], [4.563, 3.625, 11.952], [0.769, 2.7, 5.965], [8.677, 0.674, 10.571], [2.774, 8.664, 6.364], [2.64, 6.227, 7.527], [7.668, 1.723, 9.829], [5.498, 5.743, 6.026], [0.028, 3.539, 10.312], [1.29, 6.825, 5.438], [4.812, 10.078, 5.958], [5.509, 9.528, 9.807], [4.376, 4.628, 10.725], [1.792, 4.516, 12.003], [3.589, 0.507, 10.974], [6.309, 0.128, 6.152], [5.06, 5.32, 7.533], [1.469, 7.127, 11.695], [3.831, 6.052, 11.39], [3.414, 4.42, 9.418], [6.863, 2.955, 7.596], [2.055, 2.389, 6.921], [5.113, 1.699, 9.282], [8.932, 1.024, 12.108], [10.346, 6.828, 7.779], [1.585, 2.335, 8.479], [8.13, 5.674, 8.874], [10.1, 0.972, 9.688], [5.713, 9.788, 13.829], [2.819, 8.449, 15.22], [6.619, 6.899, 5.97], [8.863, 5.402, 12.737], [9.86, 4.097, 12.789], [6.828, 7.348, 10.628], [3.594, 10.123, 8.393], [2.75, 7.057, 6.133], [7.954, 5.113, 11.423], [5.822, 4.968, 10.061], [6.005, 9.287, 12.28], [6.418, 1.572, 5.393], [9.166, 7.465, 5.538], [5.777, 8.341, 14.583], [3.431, 10.082, 6.787], [10.021, 4.987, 6.028], [7.791, 7.989, 6.253], [2.642, 0.963, 6.423], [6.151, 4.342, 5.419], [6.517, 0.387, 7.737], [2.463, 5.978, 12.322], [8.009, 9.702, 10.462], [4.441, 0.242, 9.671], [2.656, 9.959, 14.684], [9.66, 3.036, 7.948], [7.164, 5.794, 10.196], [9.029, 7.041, 8.7], [10.364, 6.546, 6.168], [6.956, 3.012, 5.962], [6.589, 1.735, 8.623], [8.534, 3.008, 5.566], [9.867, 3.431, 6.373], [1.036, 1.986, 12.149], [6.598, 8.961, 10.822], [7.341, 9.453, 5.7], [5.776, 7.683, 23.37], [8.168, 9.432, 21.363], [2.968, 0.682, 23.318], [3.548, 6.041, 19.153], [5.447, 2.433, 21.559], [9.585, 0.679, 21.848], [5.775, 0.683, 23.37], [2.918, 9.434, 21.361], [5.557, 9.498, 19.157], [9.852, 1.576, 14.818], [8.8, 9.195, 17.022], [8.517, 2.357, 19.161], [0.766, 2.157, 16.34], [6.919, 9.432, 22.948], [1.584, 5.723, 18.948], [3.773, 2.492, 18.737], [4.334, 7.683, 21.844], [1.835, 10.333, 13.331], [8.884, 9.34, 19.04], [5.083, 9.23, 17.273], [1.647, 10.555, 15.869], [5.447, 5.932, 21.558], [2.918, 2.434, 21.361], [0.526, 0.679, 23.374], [2.918, 5.936, 21.361], [5.676, 6.064, 15.837], [8.216, 4.184, 23.322], [7.512, 6.217, 19.353], [1.671, 5.93, 22.948], [5.775, 4.184, 23.372], [0.196, 9.431, 21.56], [9.896, 9.142, 14.621], [6.92, 5.932, 22.949], [1.671, 2.43, 22.948], [8.181, 5.643, 17.572], [6.92, 2.432, 22.949], [0.526, 4.181, 23.376], [2.966, 4.182, 23.316], [7.206, 10.698, 18.879], [0.559, 4.124, 16.794], [8.168, 2.434, 21.364], [0.275, 8.871, 16.488], [3.382, 6.508, 17.207], [2.968, 7.683, 23.32], [9.583, 7.68, 21.849], [4.334, 4.184, 21.844], [0.455, 9.337, 18.377], [9.329, 4.221, 19.59], [6.804, 2.946, 18.39], [10.397, 5.47, 18.073], [0.196, 5.931, 21.562], [4.303, 0.659, 19.586], [9.392, 7.405, 19.641], [4.278, 7.85, 19.739], [0.195, 2.431, 21.563], [4.485, 7.729, 16.162], [3.94, 4.135, 19.782], [2.023, 1.906, 18.11], [0.527, 7.68, 23.373], [1.672, 9.429, 22.947], [9.583, 4.18, 21.849], [0.056, 6.933, 16.624], [8.217, 7.683, 23.323], [8.217, 0.681, 23.321], [9.47, 1.958, 17.495], [6.146, 4.341, 17.014], [4.335, 0.684, 21.845], [10.301, 0.172, 13.516], [5.446, 9.433, 21.558], [9.648, 0.65, 19.811], [8.168, 5.935, 21.363], [6.775, 0.398, 14.204], [1.538, 0.04, 10.874], [7.034, 8.12, 19.146], [6.697, 3.17, 15.578], [4.265, 3.56, 17.147], [2.114, 2.742, 14.986], [7.445, 0.909, 16.472], [5.717, 5.673, 18.714], [7.877, 5.362, 13.967], [2.521, 4.813, 15.809], [7.78, 2.636, 13.627], [4.188, 10.463, 14.197], [1.6, 10.638, 19.624], [8.104, 7.206, 15.622], [2.979, 5.987, 13.831], [3.199, 2.085, 13.051], [5.498, 5.88, 13.437]]}, "run_times": ["melt and quench of 2 cells with the learned potential PET-MAD, 64 runs (160 atoms): 1,929 to 5,325 s each on 4 vCPUs (AMD EPYC, Intel Xeon).", "r²SCAN relaxation, 127 runs (160 atoms): 106 to 887 s each on 16 vCPUs (AMD EPYC, Intel Xeon).", "HSE06 single point, 4 runs (160 atoms): 398 to 723 s each on 16 vCPUs (AMD EPYC, Intel Xeon)."]}